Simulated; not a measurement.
{"formula": "Mg4In2N", "space_group": "I4_1/amd", "property": "surface energy and work function", "of": {"face": "(1 0 3)", "termination": "Mg (out of Mg2In), with MgIn (out of Mg2In) at 1.00 Å and Mg2InN at 1.96 Å beneath it as cut"}, "method": {"name": "r²SCAN on a slab", "program": "dft", "known_error": "In our r²SCAN tests, work functions were 0.2 eV too low on average and up to 0.7 (37 faces of 16 crystals), and five elements' mean surface energies within 21% of measurement; compounds' are untested."}, "notes": ["The surface stress is rough: in our test on one face of a metal, it went from 0.8 to 1.9 N/m with the mesh and the thickness.", "The cut isn't flat, but goes round some atoms.", "The cut breaks 27.8 Mg–In (3.08 to 3.22 Å), 3.1 Mg–N (2.20 Å) and 1.5 In–In (2.96 Å) bonds per nm², for the two new faces together.", "The slab is bare and stoichiometric. A learned potential (PET-OMat) chose its cut and starting positions, from which r²SCAN relaxed it. A reconstruction may have been missed, and no other thickness was tried."], "structure": {"origin_choice": 2, "cell": {"a": 4.393, "c": 26.34}, "sites": [["Mg", "8e", 0, 0.25, 0.1231], ["Mg", "8e", 0, 0.25, 0.7945], ["In", "8e", 0, 0.25, 0.2875], ["N", "4a", 0, 0.75, 0.125]], "relaxed_in": "r²SCAN", "starting_structure": "a calculated one, made by putting other elements into a structure from the Materials Project or the Crystallography Open Database and relaxing it with the learned potential PET-OMat", "slab": {"atoms": 42, "thickness_A": 11.8, "surface_cell": {"a": 4.39, "b": 14.89, "gamma": 98.5}}}, "values": {"surface_energy_J_per_m2": 0.96, "work_function_eV": 3.65, "tensile_surface_stress_averaged_over_directions_N_per_m": 0.8, "outer_atoms_move_out_from_slab_middle_A": {"Mg": -0.34}}, "ground_state": {"method": "r²SCAN", "program": "dft", "energy_above_hull_meV_per_atom": 14, "magnetic_order": "none"}, "notes_on_the_results": {"notes": ["Another cut of this face gives 0.99 J/m²."]}, "run_times": {"this_property": ["The learned potential PET-OMat, first guess at the structure, which DFT may not use (14 atoms): 9 s on 4 vCPUs (AMD EPYC).", "The learned potential PET-OMat, screening and relaxations of candidate slabs, 4 runs (at most 112 atoms): from 45 s (1 face) to 3.6 min (13 faces) on 16 vCPUs (AMD EPYC), summing to 6.6 min.", "r²SCAN relaxation in a fixed cell, 4 runs (cell with vacuum): from 19 s (14 atoms, 81 k-points, 5 steps) to 65 s (42 atoms, 27 k-points, 4 steps) on 16 vCPUs, summing to 3.1 min.", "r²SCAN single point (42 atoms, 52 k-points, cell with vacuum): 5 s on one H100 GPU.", "r²SCAN single point, 6 runs: from 31 s (14 atoms, 169 k-points, cell with vacuum) to 3.8 min (42 atoms, 52 k-points, cell with vacuum) on 4 vCPUs, summing to 13 min.", "r²SCAN relaxation in a fixed cell (42 atoms, 27 k-points, cell with vacuum, 6 steps): 70 s on 16 vCPUs (AMD EPYC).", "r²SCAN single point (42 atoms, 52 k-points, cell with vacuum): 77 s on 16 vCPUs (AMD EPYC).", "Together these used 4.1 vCPU-hours and 5 s of an H100.", "These runs were for 5 cuts of its faces together."]}}